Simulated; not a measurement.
{"formula": "LiIO2F2", "space_group": "Cmcm", "property": "relaxed structure and formation energy", "method": {"name": "r²SCAN", "program": "our DFT code", "known_error": "On oxides and halides in our tests, it missed measured formation enthalpies by 0.07 eV per atom and volumes by 1% on average. Its competing phases and elements may have used any of our builds. Put on one zero, their energies agreed within 0.13 meV per atom in nine of ten, but about one magnetic run in fifty ended in another state."}, "notes": ["A learned potential took the relaxation's first steps, and DFT finished it. No distortion of lower symmetry was looked for, except any that an order of spins or orbitals brings, so the crystal may be unstable against one.", "The values with spin–orbit coupling rest on a further run, with no atom moved. All the others leave it out. In our tests on six compounds, our DFT code and VASP differed by 0.01 eV per atom on average in the coupling's effect on the formation energy.", "The hull is built from a list of measured and predicted phases of these elements, in the same method. Most of those were relaxed by a learned potential and then loosely by DFT, which in a few left the potential's cell as it was.", "The formation energy is relative to bcc Li, solid I₂, O₂ molecules and F₂ molecules.", "Our list of phases has no other structure of this formula, so none was compared.", "The gap of a halide in r²SCAN is typically 25 to 35% too narrow, by our tests."], "structure": {"cell": {"a": 6.733, "b": 6.62, "c": 7.134}, "sites": [["Li", "4a", 0, 0, 0], ["I", "4c", 0, 0.4594, 0.25], ["O", "8f", 0, 0.2915, 0.054], ["F", "8g", 0.1978, 0.9537, 0.25]], "relaxed_in": "r²SCAN", "before_relaxation": {"source": "a calculated one, made by putting other elements into a structure from the Materials Project or the Crystallography Open Database and relaxing it with the learned potential PET-OMat", "space_group": "Cmcm", "cell": {"a": 6.915, "b": 6.815, "c": 7.083}, "sites": [["Li", "4a", 0, 0, 0], ["I", "4c", 0, 0.456, 0.25], ["O", "8f", 0, 0.2908, 0.0505], ["F", "8g", 0.2005, 0.9582, 0.25]]}}, "values": {"formation_energy_eV_per_atom": -1.511, "energy_above_hull_meV_per_atom": 0, "cohesive_energy_eV_per_atom": 3.22, "band_gap_eV": 4.76, "gap_is_direct": false, "least_direct_gap_eV": 4.95, "density_g_per_cm3": 4.26, "volume_Å3_per_atom": 13.25, "magnetic_order": "none", "formation_energy_with_spin_orbit_eV_per_atom": -1.5, "band_gap_with_spin_orbit_eV": 4.69, "least_direct_gap_with_spin_orbit_eV": 4.87, "dimensions_of_bonding": 3, "is_polar": false, "nearest_neighbours_Å": {"I–O": 1.79, "Li–O": 1.97, "I–F": 2.03}, "neighbours": {"Li": "2 O at 1.97 Å (180° apart) and 4 F at 2.25 Å [LiO₂F₄ octahedron, uneven bonds, angles 73 to 107°]", "I": "2 O at 1.79 Å (103° apart) and 2 F at 2.03 Å", "O": "1 I at 1.79 Å and 1 Li at 1.97 Å", "F": "1 I at 2.03 Å and 2 Li at 2.25 Å"}, "shortest_distances_of_other_pairs_Å": {"Li–Li": 3.57}, "lowest_mixture_of_other_formulas": [{"formula": "IO2F", "space_group": "P2_12_12_1", "share_of_atoms": 0.667, "formation_energy_eV_per_atom": -0.681, "structure_is_from": "the Materials Project"}, {"formula": "LiF", "space_group": "Fm-3m", "share_of_atoms": 0.333, "formation_energy_eV_per_atom": -3.171, "structure_is_from": "the Materials Project"}], "energy_above_that_mixture_meV_per_atom": 0}, "notes_on_the_results": {"notes": ["Through its 2 O and 4 F, Li shares edges with 2 Li, and corners with 6 I. Through its 2 O and 2 F, I shares corners with 6 Li.", "The relaxed crystal is itself among the listed phases, one from OQMD.", "No moments survive from a start with parallel spins.", "The band gap is indirect, from a point near k = (0.58, 0, 0.39) to a point near k = (0.56, 0.08, 0). The least direct gap lies at a point near k = (0.56, 0.02, 0.25). Here k is in the reciprocal axes of the conventional cell."]}, "run_times": {"relaxation_and_ground_state": ["The learned potential PET-MAD, first guess at the structure, which DFT may not use (12 atoms): 9 s on 4 vCPUs (Intel Xeon).", "Our DFT code, r²SCAN single point, 3 runs (12 atoms): from 6 s (36 k-points) to 15 s (256 k-points) on 4 vCPUs (Intel Xeon), summing to 33 s.", "Our DFT code, r²SCAN relaxation (12 atoms, 72 k-points, 7 steps): 9 s on 4 vCPUs (Intel Xeon).", "Our DFT code, r²SCAN single point with band energies, 3 runs (12 atoms, 72 k-points): from 12 s (bands at 59 k-points) to 15 s (bands at 93 k-points) on 4 vCPUs (Intel Xeon), summing to 41 s.", "Our DFT code, r²SCAN+SOC single point with band energies (12 atoms, 36 k-points, bands at 15 k-points): 4 s on 16 vCPUs (AMD EPYC).", "Together these used 7.2 vCPU-minutes."]}}